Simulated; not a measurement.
{"material": "amorphous Si₃N₄", "defect": "interstitial Zn", "method": "These results are calculated by density functional theory, in the hybrid HSE06 unless a key names another functional. The film is modelled by 6 periodic cells, with no surface, which were chosen from 32 for a low energy, a wide gap and few dangling bonds. First learned NEP potentials quenched them from the melt at about 20 K/ps and a chosen density, with springs against gas molecules, and the learned PET-MAD-S 1.6 annealed those. r²SCAN then aged each by keeping whichever of over 100 local disturbances lowered it, and r²SCAN+rVV10 relaxed it to zero stress. Plain r²SCAN then relaxed its atoms once more. Each site is a random hollow of a cell. The film only relaxes about the defect, and isn't melted or annealed with it, so an impurity that was there during growth may be bonded otherwise. The search can move the defect by a bond or more, and to another place at each charge. Our plane-wave PAW DFT code relaxed each charge at fixed volume and spin, first in r²SCAN (500 eV) from distorted starts and from the neighbouring charges' structures, and then in HSE06 (450 eV) from the best of those, at Γ. Spin–orbit coupling and zero-point motion are left out. Charged cells have Kumagai and Oba's correction, and vertical levels that of Gake et al., both in our own code, with the film's dielectric constants from perturbation theory in r²SCAN, at Γ in one to three of its cells.", "known_error": "In our tests, mostly on vacancies, H and main-group guests in oxides and nitrides, a site's thermodynamic level in HSE06 moved by 0.05 eV in VASP at the same structures (root mean square), by 0.2 in a cell four times as large, and by 0.2 with 60% more starts, which moved a mean of six sites by 0.1. Most hardly moved, and a few by 1 eV or more. Those starts moved HSE06's vertical levels by 0.4 eV, and formation energies in both HSE06 and r²SCAN by 0.2, apart from two sites in Si₃N₄. Where we compared them, HSE06's gaps of such cells lay from about 1.5 eV under measured ones (SiO₂ and AlN) to about 1 over (Nb₂O₅), so whether a level near an edge is in a real film's gap isn't settled.", "check_against_measurements": "We found no measured level of an identified defect in an amorphous nitride. In HSE06, eleven vertical levels in amorphous oxides were 0.9 eV from measured absorption, photoemission and detrapping energies (root mean square), which misses our bar of 0.6, though an absorption also has the attraction that these leave out. The error in a change was 1.2 eV, against 2.1 for predicting none. HSE06's thermodynamic levels in two silicate glasses failed against redox potentials in melts: under 80% of pairs were in order, and changes were worse than predicting none. A melt compensates each charge and these cells don't, and the errors follow the defect's charge, by about 1 eV for each unit.", "definitions": "A level is the Fermi level at which two relaxed charges are equal in energy, whatever barrier lies between them. A vertical level keeps the atoms of its first charge, and has no attraction between electron and hole. Each method's edges are its own highest filled and lowest empty levels of the same cell with nothing added. They can be tail states, and they and the film's own traps can lie on the miscoordinated atoms that a fast quench leaves. U is the level at which a charge gains an electron less that at which it loses one. It is given only at sites where every carrier is on or beside the defect, and the spin on the Zn changes in both steps with no bond between anions made or broken, so its mean needn't be the difference of the mean levels. A carrier counts as spread if under about half of it lies in a sphere of 15 atoms' volume. So small a cell can't hold a shallow, hydrogen-like state. A state with no unpaired electron is spin-restricted. Each method has its own state of each charge, which is the lowest that it found, except that one with a spread carrier has to be 0.7 eV lower to count, and one with a carrier trapped elsewhere 0.5 eV. Charges that weren't tried can be lower, as the film itself can trap further carriers. A bond is any contact within 0.45 Å of the covalent radii's sum that no third atom bridges at over 80°. Formation energies have the Fermi level at the method's own valence edge, and exchange atoms with hcp Zn. They leave out what the glass itself gained, where undoing the defect shows a gain. If the Zn held all the change, its formal valence would be the charge. An atom's spin or share is that in its Voronoi cell.", "charges_tried": ["+2", "+1", "0"], "site": "3 of 6", "place_angstrom": [4.6, 4.47, 8.9], "the_host_cells_atoms_by_number_of_bonds_in_r2scan": {"N": {"2": 2, "3": 58, "4": 4}, "Si": {"4": 46, "5": 2}}, "structure_before_relaxing_made_from_the_r2scan_host": {"lattice_angstrom": [[10.363, -0.041, -0.136], [-0.044, 10.863, -0.003], [-0.137, -0.004, 10.615]], "positions_angstrom": {"N1": [3.04, 2.51, 8.43], "N2": [-0.09, 9.05, 1.24], "N3": [1.96, 9.87, 6.26], "N4": [-0.07, 11.38, 4.75], "N5": [0.28, 3.41, 8.57], "N6": [6.81, 1.57, 6.49], "N7": [0.49, 6.35, 8.91], "N8": [5.92, 7.85, 3.99], "N9": [4.31, 0.57, 6.84], "N10": [3.05, 3.86, 4.14], "N11": [4.93, 1.54, 4.39], "N12": [10.06, 4.34, 0.41], "N13": [9.51, 6.53, 1.94], "N14": [2.11, 1.58, 4.83], "N15": [7.26, 5.48, 0.38], "N16": [8.99, 7.84, 4.51], "N17": [4.69, 0.67, 9.92], "N18": [4.78, 9.0, 10.05], "N19": [0.64, 0.8, 7.42], "N20": [9.69, 5.72, 6.24], "N21": [2.15, 7.24, 5.91], "N22": [6.83, 2.34, 9.8], "N23": [4.6, 6.34, 0.4], "N24": [0.63, 3.12, 2.92], "N25": [9.13, 1.8, 0.97], "N26": [2.05, 4.66, 6.71], "N27": [8.69, 7.51, 9.84], "N28": [7.23, 5.23, 6.66], "N29": [8.1, 3.93, 2.38], "N30": [4.66, 8.51, 6.81], "N31": [4.69, 3.41, 6.43], "N32": [3.4, 6.92, 8.5], "N33": [0.88, 5.75, 4.14], "N34": [4.54, 5.79, 5.53], "N35": [4.69, 3.61, 0.44], "N36": [1.81, 2.39, 0.62], "N37": [10.05, 8.76, 7.19], "N38": [7.55, 8.2, 1.79], "N39": [2.55, 10.18, 0.77], "N40": [6.65, 3.65, 4.76], "N41": [8.69, -0.62, 2.88], "N42": [6.31, 1.79, 1.8], "N43": [3.6, 1.41, 2.37], "N44": [8.1, 1.71, 3.92], "N45": [7.56, 7.81, 6.54], "N46": [8.73, 0.95, 8.56], "N47": [0.87, 8.62, 3.64], "N48": [9.04, 2.95, 6.47], "N49": [3.75, 7.38, 2.89], "N50": [0.96, 0.48, 2.42], "N51": [7.62, 5.99, 4.08], "N52": [3.59, 9.48, 4.52], "N53": [2.67, 10.45, 8.66], "N54": [5.63, 10.14, 2.57], "N55": [8.56, 5.0, 8.76], "N56": [6.17, 7.05, 8.76], "N57": [2.23, 7.42, 0.35], "N58": [7.39, 10.55, 0.2], "N59": [5.56, 5.2, 2.7], "N60": [2.22, 4.71, 9.71], "N61": [8.18, 10.38, 5.86], "N62": [0.71, 9.08, 9.41], "N63": [2.53, 4.99, 1.76], "N64": [6.62, 9.94, 8.14], "Si65": [9.86, 1.98, 7.73], "Si66": [3.51, 10.14, 10.1], "Si67": [7.54, 6.21, 9.46], "Si68": [3.42, 2.16, 3.93], "Si69": [7.61, 0.29, 7.33], "Si70": [-0.07, 7.1, 3.56], "Si71": [3.61, 1.02, 8.36], "Si72": [1.25, 0.56, 5.87], "Si73": [4.93, 6.43, 3.76], "Si74": [6.28, 8.32, 7.52], "Si75": [5.98, 10.22, 9.72], "Si76": [1.0, 5.84, 5.91], "Si77": [5.22, 0.94, 2.8], "Si78": [3.81, 9.92, 6.21], "Si79": [7.52, 7.58, 3.44], "Si80": [2.05, 8.69, 4.9], "Si81": [8.7, 0.21, 4.36], "Si82": [7.75, 2.52, 5.39], "Si83": [1.98, 3.71, 8.28], "Si84": [2.07, 6.41, 9.5], "Si85": [8.74, 4.54, 7.14], "Si86": [10.15, 4.77, 9.37], "Si87": [2.92, 3.82, 0.46], "Si88": [9.01, 7.86, 0.9], "Si89": [2.27, 0.89, 1.43], "Si90": [0.0, 9.91, 2.71], "Si91": [6.99, 4.6, 3.44], "Si92": [5.61, 5.08, 0.93], "Si93": [0.8, 1.6, 3.7], "Si94": [5.21, 1.77, 6.05], "Si95": [1.71, 4.5, 3.22], "Si96": [7.26, 9.9, 1.81], "Si97": [1.07, 9.98, 7.97], "Si98": [3.63, 7.11, 6.8], "Si99": [0.2, 2.86, 1.2], "Si100": [5.88, 4.57, 6.0], "Si101": [3.42, 4.32, 5.73], "Si102": [7.94, 2.22, 2.23], "Si103": [5.66, 2.2, 0.15], "Si104": [3.22, 6.58, 1.46], "Si105": [8.75, 5.05, 1.27], "Si106": [8.83, 8.81, 6.04], "Si107": [4.71, 7.31, 9.63], "Si108": [1.38, 8.93, 0.37], "Si109": [10.0, 7.84, 8.69], "Si110": [8.15, 6.4, 5.68], "Si111": [8.03, 1.26, 10.16], "Si112": [4.7, 8.87, 3.36], "Zn113": [4.6, 4.47, 8.9]}}, "gap_in_hse06_ev": 4.19, "gap_in_r2scan_ev": 3.3, "levels": [{"charges": "+2/+1", "above_valence_edge_in_hse06_ev": 2.34, "below_conduction_edge_in_hse06_ev": 1.85, "above_valence_edge_in_r2scan_ev": 1.61}, {"charges": "+1/0", "above_valence_edge_in_hse06_ev": 1.72, "below_conduction_edge_in_hse06_ev": 2.47, "above_valence_edge_in_r2scan_ev": 1.08}, {"charges": "+2/0", "above_valence_edge_in_hse06_ev": 2.03, "below_conduction_edge_in_hse06_ev": 2.16, "above_valence_edge_in_r2scan_ev": 1.34}], "vertical_levels": [{"from_charge": "+1", "to_charge": "+2", "above_valence_edge_in_hse06_ev": 0.73, "below_conduction_edge_in_hse06_ev": 3.45}, {"from_charge": "+1", "to_charge": "0", "above_valence_edge_in_hse06_ev": 3.21, "below_conduction_edge_in_hse06_ev": 0.98}, {"from_charge": "0", "to_charge": "+1", "above_valence_edge_in_hse06_ev": 0.51, "below_conduction_edge_in_hse06_ev": 3.67}], "u_by_charge_in_hse06_ev": {"+1": -0.62}, "states_in_hse06": [{"charge": "+2", "unpaired_electrons": 0, "lowest_of_the_charges_tried_at_fermi_levels": "below 2.03 eV", "formation_energy_in_r2scan_ev": -1.79, "correction_included_in_hse06_ev": 1.23, "bonds_of_the_added_Zn": "N at 1.79, N at 1.89, N at 2.19 Å", "unpaired_electrons_tried_in_either_method": [0], "starts": {"HSE06": 1, "r²SCAN": 9}, "largest_force_ev_per_angstrom": 0.017, "relaxed_positions_of_atoms_that_moved_over_0.15_angstrom": {"N22": [6.76, 2.14, 9.86], "Si86": [10.32, 4.79, 9.39], "Si103": [5.55, 2.1, 0.24], "Si111": [8.08, 1.1, 10.21], "Zn113": [7.45, 3.75, 9.48]}}, {"charge": "+1", "unpaired_electrons": 1, "carriers": "on or beside the defect", "formation_energy_in_r2scan_ev": -0.18, "correction_included_in_hse06_ev": 0.41, "bonds_of_the_added_Zn": "N at 1.88, N at 2.30 Å", "atoms_with_most_spin": [{"atom": "Zn113", "spin": 0.47}], "other_minima": [{"uncorrected_energy_over_this_in_hse06_ev": 0.1, "unpaired_electrons": 1}], "unpaired_electrons_tried_in_either_method": [1], "starts": {"HSE06": 2, "r²SCAN": 14}, "largest_force_ev_per_angstrom": 0.051, "relaxed_positions_of_atoms_that_moved_over_0.15_angstrom": {"Si103": [5.58, 2.12, 0.26], "Zn113": [6.62, 3.68, 8.67]}}, {"charge": "0", "unpaired_electrons": 0, "carriers": "on or beside the defect", "lowest_of_the_charges_tried_at_fermi_levels": "above 2.03 eV", "formation_energy_in_r2scan_ev": 0.9, "bonds_of_the_added_Zn": "N at 1.89, Si at 2.36 Å", "unpaired_electrons_tried_in_either_method": [0, 2], "starts": {"HSE06": 1, "r²SCAN": 18}, "largest_force_ev_per_angstrom": 0.024, "relaxed_positions_of_atoms_that_moved_over_0.15_angstrom": {"N28": [7.35, 5.38, 6.53], "N31": [4.54, 3.26, 6.27], "Si100": [5.93, 4.46, 6.4], "Si103": [5.59, 2.13, 0.26], "Zn113": [6.37, 3.52, 8.51]}}]}